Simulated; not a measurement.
{"formula": "YMg2Co", "space_group": "P-1", "property": "magnetic moments under pressure", "method": {"name": "r²SCAN, from cells of slightly less and more volume with the shape and atoms relaxed, at 0 K", "program": "dft", "known_error": "In our tests of r²SCAN on three strongly magnetic metals, the net moment's fall with pressure was within 12% of the measured one in two of them, but three times too small in YFe₂, and in 29 crystals whose d ln m/d ln V was 1 or more, another meta-GGA found no magnetic order in half, and typically differed by a factor of two in the rest."}, "notes": ["The remaining notes are on the crystal's structure and ground state.", "r²SCAN puts the magnetic metals Cr, Fe and Co too low in energy beside many of their compounds, so one that has been made can seem unstable, most of all where that element is among its competing phases.", "r²SCAN can give a metal moments that are too large, or that the real one lacks, and can choose the wrong order."], "caution": "The crystal's structure or ground state is in some doubt; see the notes after the results.", "structure": {"cell": {"a": 5.309, "b": 5.479, "c": 7.19, "alpha": 68.31, "beta": 78.93, "gamma": 61.78}, "sites": [["Y", "2i", 0.2423, 0.3129, 0.3433], ["Mg", "2i", 0.0854, 0.9299, 0.8113], ["Mg", "2i", 0.4065, 0.2813, 0.8425], ["Co", "2i", 0.2957, 0.7073, 0.4993]], "relaxed_in": "r²SCAN", "starting_structure": "a calculated one from the Alexandria database"}, "values": {"log_moment_slope_with_log_volume": 1.74, "hydrostatic_bulk_modulus_GPa": 48.5}, "ground_state": {"method": "r²SCAN", "program": "dft", "energy_above_hull_meV_per_atom": 80, "magnetic_order": "antiferromagnetic"}, "notes_on_the_results": {"notes": ["With 2% less and more volume (steps of 0.02 in ln V), and the shape and atoms relaxed, in the same magnetic order, the pressure changes by +1.01 and −0.93 GPa, which is a bulk modulus of 48.5 GPa. Each 1% of volume changes a by 0.35%, b by 0.29% and c by 0.29%, and the angles too.", "The integral of the spin density's size, which is 0.51 μB per atom, changes by −3.54% when squeezed and by +3.40% when stretched, so d ln m/d ln V is 1.74.", "The remaining notes are on the crystal's structure and ground state.", "The crystal's relaxation began in space group C2/c with 8 atoms in the primitive cell, and didn't keep that symmetry.", "Against the structure on which the magnetic orders were first compared, the lowest one's relaxation strains the crystal by up to 1.2% and shifts atoms by up to 0.25 Å."]}, "run_times": {"this_property": ["r²SCAN relaxation in a fixed cell, 9 runs (16 atoms, 270 k-points, spin-polarised): from 55 s (1 step) to 2.4 min (4 steps) on 16 vCPUs (AMD EPYC), summing to 16 min."]}}